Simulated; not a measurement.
{"formula": "Pa2O2Se2S", "space_group": "R-3m", "property": "effective masses", "method": {"name": "r²SCAN+rVV10 without spin–orbit coupling or phonons, as the bare bands' conductivity masses, averaged over each edge's carriers at 300 K", "program": "The DFT code and BoltzTraP2 26.3.1", "known_error": "We have no test on f bands, whose masses depend strongly on the functional."}, "notes": ["A carrier's mass is the harmonic mean over directions.", "The distance to the next band is the least at one k-point, among the states within 0.1 eV of the edge.", "In reality an actinide's 5f bands are much changed by spin–orbit coupling and by correlation, which are left out, so the figures for any edge that is made of them are only a rough guide.", "The remaining notes are on the crystal's structure and ground state.", "Few compounds of Pa have been made, so a missing competing phase is likelier than usual.", "With spin–orbit coupling a gap in r²SCAN+rVV10 is usually too narrow, so it needn't be nearer the real one than the gap without."], "caution": "The crystal's structure or ground state is in some doubt; see the notes after the results.", "structure": {"cell": {"a": 3.84, "c": 32.512}, "sites": [["Pa", "6c", 0, 0, 0.398], ["O", "6c", 0, 0, 0.2738], ["Se", "6c", 0, 0, 0.1212], ["S", "3a", 0, 0, 0]], "relaxed_in": "r²SCAN+rVV10", "starting_structure": "a calculated one from the Alexandria database"}, "values": {"electron_mass_mₑ": 1.1, "electron_masses_by_direction_mₑ": {"in the ab plane": 2.3, "along c": 0.54}, "electron_density_of_states_mass_mₑ": 1.1, "effective_density_of_conduction_states_at_300_K_per_cm3": 3e+19, "conduction_bottom_at": "Γ", "distance_to_the_next_conduction_band_eV": 0.46, "hole_mass_mₑ": 0.84, "hole_masses_by_direction_mₑ": {"in the ab plane": 0.65, "along c": 2.0}, "hole_density_of_states_mass_mₑ": 1.6, "effective_density_of_valence_states_at_300_K_per_cm3": 5.2e+19, "valence_top_at": "Γ", "distance_to_the_next_valence_band_eV": 0.0}, "ground_state": {"method": "r²SCAN+rVV10", "program": "dft", "energy_above_hull_meV_per_atom": 9, "magnetic_order": "none"}, "notes_on_the_results": {"notes": ["Two bands meet at the valence top, to within 5 meV.", "The remaining notes are on the crystal's structure and ground state.", "At its size, the gap in r²SCAN+rVV10 is typically 20 to 40% too narrow, by our tests, and can be under half the real one."]}, "run_times": {"this_property": ["r²SCAN+rVV10 single point with band energies (7 atoms, 169 k-points, bands at 49 k-points): 18 s on 4 vCPUs (Intel Xeon).", "r²SCAN+rVV10 single point with band energies, 5 runs (7 atoms, 169 k-points): from 9 s (bands at 151 k-points) to 17 s (bands at 320 k-points) on 16 vCPUs (Intel Xeon), summing to 56 s.", "BoltzTraP2, band interpolation and Boltzmann transport (7 atoms, 5 bands, 684 irreducible k-points): 32 s on 4 vCPUs (Intel Xeon).", "Together these used 18 vCPU-minutes."]}}